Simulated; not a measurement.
{"formula": "SrRhZn3", "space_group": "P4/nmm", "property": "electric field gradients and quadrupole couplings", "method": {"name": "r²SCAN", "program": "dft", "known_error": "In our tests on 74 crystals, 83 quadrupole couplings of various elements lay typically 10% from the measured ones, and within 25% four times in five, though small ones can be far off."}, "notes": ["The gradients are for atoms at rest. Vzz is the tensor's principal value of largest size. A coupling is the size of eQVzz/h, for the isotope's tabulated quadrupole moment Q (Stone, IAEA, INDC(NDS)-0833, 2021). A site's number counts its element's sites in the structure's order."], "caution": "Some of these results are doubtful; see the notes after them.", "values": {"sites": {"Sr": {"Vzz_1e21_V_per_m2": 4.5, "asymmetry": 0.0, "isotope": "87Sr", "quadrupole_coupling_size_MHz": 33.2, "highest_NQR_line_MHz": 5.53}, "Rh": {"Vzz_1e21_V_per_m2": -4.29, "asymmetry": 0.0}, "Zn1": {"Vzz_1e21_V_per_m2": -12.5, "asymmetry": 0.0, "Vzz_axis": "along c (towards a neighbouring Rh)", "isotope": "67Zn", "quadrupole_coupling_size_MHz": 36.8, "highest_NQR_line_MHz": 11.0}, "Zn2": {"Vzz_1e21_V_per_m2": -11.9, "asymmetry": 0.13, "Vzz_axis": "towards a neighbouring Rh", "isotope": "67Zn", "quadrupole_coupling_size_MHz": 35.0, "highest_NQR_line_MHz": 10.5}}}, "structure": {"origin_choice": 2, "cell": {"a": 6.386, "c": 5.05}, "sites": [["Sr", "2a", 0.75, 0.25, 0], ["Rh", "2c", 0.25, 0.25, 0.3121], ["Zn", "2c", 0.25, 0.25, 0.8219], ["Zn", "4e", 0, 0, 0.5]], "relaxed_in": "r²SCAN", "starting_structure": "a calculated one from the Open Quantum Materials Database"}, "ground_state": {"method": "r²SCAN", "program": "dft", "energy_above_hull_meV_per_atom": 4, "magnetic_order": "none"}, "notes_on_the_results": {"notes": ["At Sr and Rh, a coarser mesh of k-points may change the gradient by up to a quarter, or by 0.04 × 10²¹ V/m² where it is small."]}, "run_times": {"this_property": ["r²SCAN single point with electric field gradients (10 atoms, 1,936 k-points): 20 s on 16 vCPUs (AMD EPYC).", "r²SCAN single point with electric field gradients (10 atoms, 882 k-points): 27 s on 4 vCPUs (AMD EPYC).", "Together these used 7.1 vCPU-minutes."]}}